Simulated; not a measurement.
{"formula": "Ag2HgGeTe2S2", "space_group": "C2", "property": "piezoelectric response", "method": {"name": "r²SCAN+rVV10, from the Berry phases and stresses of strained cells, the Born charges and the vibrations at Γ, at 0 K, with the response to a field in r²SCAN", "program": "dft", "known_error": "In our tests of r²SCAN on three crystals like wurtzite, d₃₃ was 2 to 20% from the measured one, and a soft crystal's coefficients, or those whose electrons' and atoms' parts largely cancel, can be much further off."}, "notes": ["The coefficients are the independent ones of one domain, in Voigt's notation, with x along a and y in the plane of a and b. e is for a held strain, and d for a free crystal.", "The values leave out spin–orbit coupling.", "The remaining notes are on the crystal's structure and ground state.", "r²SCAN+rVV10 puts Cu's and Ag's filled d levels too high, so such a compound's gap is typically 0.6 to 1.1 eV too narrow, and can close.", "With spin–orbit coupling a gap in r²SCAN+rVV10 is usually too narrow, so it needn't be nearer the real one than the gap without."], "values": {"largest_longitudinal_e_C_per_m2": 0.48, "largest_longitudinal_d_pC_per_N": 14.1, "largest_shear_d_pC_per_N": 29.3, "size_of_hydrostatic_d_pC_per_N": 0.0, "largest_longitudinal_g_mV_m_per_N": 95.9, "largest_thickness_coupling_k2_percent": 2.7, "largest_shear_thickness_coupling_k2_percent": 10.5, "largest_clamped_film_e31f_C_per_m2": 0.53, "largest_harvesting_figure_GPa": 2.0, "e_C_per_m2": {"e14": 0.12, "e16": -0.32, "e21": -0.17, "e22": -0.02, "e23": 0.23, "e25": 0.2, "e34": -0.24, "e36": 0.32}, "d_pC_per_N": {"d14": 8.4, "d16": -17.6, "d21": -3.1, "d22": -2.3, "d23": 5.4, "d25": 13.1, "d34": -14.5, "d36": 18.0}, "elastic_constants_GPa": {"C11": 58.8, "C12": 35.6, "C13": 28.8, "C22": 52.5, "C23": 36.9, "C33": 60.4, "C44": 18.7, "C55": 12.1, "C66": 19.2, "C15": -5.0, "C25": 0.7, "C35": 5.6, "C46": 1.8}}, "structure": {"cell": {"a": 13.286, "b": 5.929, "c": 5.912, "beta": 114.69}, "sites": [["Ag", "4c", 0.245, 0, 0.3191], ["Hg", "2a", 0, 0.4226, 0], ["Ge", "2b", 0, 0.9197, 0.5], ["Te", "4c", 0.139, 0.1829, 0.8427], ["S", "4c", 0.1063, 0.7268, 0.3582]], "relaxed_in": "r²SCAN+rVV10", "starting_structure": "a calculated one from the Open Quantum Materials Database"}, "ground_state": {"method": "r²SCAN+rVV10", "program": "dft", "energy_above_hull_meV_per_atom": 47, "magnetic_order": "none"}, "notes_on_the_results": {"notes": ["The longitudinal e is largest in size along (x, y, z) = (−0.68, 0.58, 0.44), at −0.48 C/m². Of that, +0.62 comes from the electrons with the atoms held, and −1.10 from the atoms' shifts.", "A plate's most nearly longitudinal thickness vibration has a coupling k² of up to 2.7%, with the plate's normal along (x, y, z) = (−0.67, 0.55, 0.50). Along it, the static permittivity with the cell held is 15.2, and the stiffness against stretching is 63 GPa. A shear thickness vibration's k² is up to 10.5%, with the normal along (x, y, z) = (−0.79, 0.00, 0.61). Its motion is along (x, y, z) = (0.00, 1.00, 0.00), with an e of 0.51 C/m² in size and a stiffness at zero field of 17.3 GPa. The static permittivity along that normal is 14.3.", "In a film that its substrate holds in the plane, the transverse coefficient e₃₁,f, which is the charge on its faces for a stretch in the plane, is up to 0.53 C/m² in size, with the film's normal along (x, y, z) = (−0.62, −0.62, 0.48). With that normal, e₃₁,f is −0.53 C/m² for a stretch along (x, y, z) = (−0.37, 0.77, 0.52), against −0.38 for one across that. Of the −0.53, +0.44 comes from the electrons with the atoms held, and −0.97 from the atoms' shifts. The harvesting figure e₃₁,f²/ε is up to 2.0 GPa, with the normal along (x, y, z) = (−0.65, 0.60, 0.46), where the film's relative permittivity is 15.9.", "In size, the largest longitudinal d is 14.1 pC/N, along (x, y, z) = (−0.64, 0.60, 0.48). The largest voltage coefficient g of a plate with electrodes on its faces, which is d over the free crystal's permittivity, both along its normal, is 95.9 mV m/N, along (x, y, z) = (−0.68, 0.58, 0.45). The largest shear coefficient of any cut is 29.3 pC/N in size, with the field along (x, y, z) = (−0.75, 0.00, 0.66), and the shear in a plane that contains the field. The hydrostatic coefficient, which is the polarisation that an equal pressure on all sides gives, is 0.0 pC/N in size. For a field along the polar axis, in whichever sense gives the larger result, the least of the three principal strain coefficients is −6.6 pC/N."]}, "run_times": {"this_property": ["r²SCAN+rVV10 finite-difference Γ-point phonons with their ground state (8 atoms, 200 k-points): 3.4 min on 16 vCPUs (AMD EPYC).", "r²SCAN DFPT permittivity and Born charges with their ground state (8 atoms, 200 k-points, further k-points of its own for the field's response): 2.1 min on 16 vCPUs (Intel Xeon).", "r²SCAN+rVV10 single point with Berry-phase polarisation, 9 runs (8 atoms, 8×8×8 k-mesh): 51 s to 1.8 min each on 16 vCPUs (AMD EPYC), summing to 11 min.", "Together these used 4.3 vCPU-hours."]}}